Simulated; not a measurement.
{"formula": "Fr2LiYbBr6", "space_group": "Fm-3m", "property": "orbital make-up of the electronic states", "method": {"name": "r²SCAN+rVV10, with Löwdin's projections of the states", "program": "our DFT code", "known_error": "In our tests on 61 crystals, our DFT code and VASP agreed within 0.05 eV on a centre and 1 point on a share nine times in ten, but another choice of orbitals often changes a share by 10 to 60% of itself, and typically moves a centre by 0.1 eV, or by 0.3 for an early metal's d and 0.7 for a metal's p."}, "notes": ["Our DFT code projects the states on free atoms' orbitals, made orthogonal by Löwdin's method, and our own script averages over energy, so counts and shares are approximate.", "A shell's centre is the mean energy of the middle 80% of its filled states, over all its element's atoms, and its marks are the means around their 10% and 90% points. Its count includes its share of the bonds, so a formally empty shell has one too.", "Energies are from the valence-band top, and states are counted down to −12 eV, or −17 for Yb 5d and Br 4p. A shell may have gaps between its marks, so its centre is a mean and needn't be a level. Weight in a distant band can pull a mark far out, and the centre too.", "The shares of the highest filled and the lowest empty state are means over any states that are degenerate with them. Those within 0.3 eV can differ, since a flatter band nearby can outweigh that state.", "The rest of the states lies in shells that aren't named, such as most elements' outer s, or in no orbital, as between the atoms. Most metals' empty p shells aren't projected on, so their neighbours' counts and shares take in part of that weight.", "The d shell of Yb is wide enough to take in part of the neighbours' states, so its weight in the filled states can be too high.", "These states are calculated without spin–orbit coupling, which would split Br 4p and Yb 4f.", "The remaining notes are on the crystal's structure and ground state.", "Nearly all the compounds of Fr from which the hull is built are copies of like elements' compounds, so a missing competing phase is likelier than usual.", "r²SCAN binds trivalent Yb too weakly, by about 0.6 eV for each Yb atom beyond its usual error, and divalent YbCl₂ by 0.4, in our tests against measurement. It also puts Yb's filled 4f levels too high, which narrows the gap of a compound of divalent Yb or closes it.", "Beside the open 4f shell of trivalent Ce, Eu or Yb, the gap in r²SCAN+rVV10 usually opens at the 4f levels, and was 4 to 8 times too narrow in our tests on five oxides.", "r²SCAN+rVV10 can choose the wrong magnetic order, or give one to a crystal that really has none."], "caution": "The crystal's structure or ground state is in some doubt; see the notes after the results.", "structure": {"cell": {"a": 10.967}, "sites": [["Fr", "8c", 0.25, 0.25, 0.25], ["Li", "4a", 0, 0, 0], ["Yb", "4b", 0.5, 0.5, 0.5], ["Br", "24e", 0.2493, 0, 0]], "relaxed_in": "r²SCAN+rVV10", "starting_structure": "a guess, made by putting other elements into another crystal's structure, with its cell estimated from like compounds, by learned potentials and a fit to DFT's volumes"}, "values": {"filled_shells": {"Yb 5d": {"electrons_per_atom": 2.0, "centre_eV": null, "lower_mark_eV": null, "upper_mark_eV": -1.2}, "Yb 4f": {"electrons_per_atom": 13.2, "centre_eV": -1.67, "lower_mark_eV": -2.4, "upper_mark_eV": -0.8}, "Br 4p": {"electrons_per_atom": 5.5, "centre_eV": -1.2, "lower_mark_eV": -2.5, "upper_mark_eV": -0.3}}, "shares_within_0.3_eV_of_the_valence_band_top_percent": {"Br 4p": 94, "Yb 4f": 4, "the rest": 1}, "shares_within_0.3_eV_of_the_conduction_band_bottom_percent": {"Yb 4f": 77, "Br 4p": 22, "the rest": 1}, "shares_of_the_highest_filled_state_percent": {"Br 4p": 100}, "shares_of_the_lowest_empty_state_percent": {"Yb 4f": 86, "Br 4p": 13, "the rest": 1}}, "ground_state": {"method": "r²SCAN+rVV10", "program": "our DFT code", "energy_above_hull_meV_per_atom": 0, "magnetic_order": "antiferromagnetic"}, "notes_on_the_results": {"notes": ["Part of Yb 5d lies far down, among the s bands, which pull its lower mark down to −13.4 eV, and can pull its centre too, which comes out at −4.28 eV, so neither is given as a value.", "The remaining notes are on the crystal's structure and ground state.", "A distortion to a lower symmetry strains the crystal by up to 0.8%, which is averaged out in the structure that is given."]}, "run_times": {"this_property": ["Our DFT code, r²SCAN+rVV10 single point with density of states (20 atoms, 5×5×5 k-mesh, 9×9×9 k-mesh for the density of states, spin-polarised): 2.1 min on 16 vCPUs (Intel Xeon)."]}}